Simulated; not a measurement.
{"formula": "SnTa2O6", "space_group": "C2/c", "property": "core-level shift in X-ray photoemission", "of": {"line": "O 1s", "reference": "IrO₂, in space group 136"}, "method": {"name": "r²SCAN without spin–orbit coupling, with a core electron taken out of one atom in a supercell of 108 atoms, and the valence electrons relaxed (ΔSCF). Our own script subtracts the reference crystal's result", "program": "VASP 6.6.1, with our DFT code and pydefect 0.10.1 for a charged supercell's images", "known_error": "In our tests on 16 lines of oxides with a gap, 11 shifts were 0.4 to 1.5 eV above the measured ones, by 1.1 on average, and the others, which were Ti's and those of the narrow-gap Bi₂O₂Se, were up to 0.8 below them."}, "notes": ["The hole leaves the supercell charged. The screening part includes a correction of +0.33 eV for its periodic images, with the electrons' permittivity of 5.2 to 6.1 that our DFT code gives in r²SCAN.", "Counted from the valence band's top, as the known error's measurements of such crystals are too, a shift tells as much of that top as of the atom's charge. Counted from the Fermi level, as most spectra are, the line would lie higher by up to that top's real distance from the conduction band. The top is r²SCAN's, whose error differs between kinds of state, so a small shift between two crystals with unlike tops may be the functional's.", "The sites of O are numbered as the structure lists them, and a value without a site is the mean over its atoms.", "A positive shift is a higher binding energy than the reference's. The initial-state part is from the level's depth in the ground state, and the screening part is positive where the hole is screened less well than in the reference. Satellites, vibrations and surfaces are left out.", "The level's depth is from the crystal's own cell, and the screening part from two runs of the supercell with the same settings, with the hole and without. There the hole's atom is a species of its own, and the others may have softer PAW files.", "The reference was calculated at its measured structure.", "The remaining notes are on the crystal's structure and ground state.", "The gap in r²SCAN is typically 20 to 30% too narrow, by our tests."], "values": {"binding_energy_from_the_valence_band_top_eV": 529.31, "binding_energy_shift_eV": -0.69, "initial_state_part_eV": -1.99, "screening_part_eV": 1.29, "binding_energy_from_the_valence_band_top_by_site_eV": {"O1": 529.23, "O2": 529.25, "O3": 529.44}, "binding_energy_shift_by_site_eV": {"O1": -0.77, "O2": -0.75, "O3": -0.56}, "initial_state_part_by_site_eV": {"O1": -1.95, "O2": -2.04, "O3": -1.97}, "screening_part_by_site_eV": {"O1": 1.18, "O2": 1.29, "O3": 1.41}, "counted_from": "the valence band's top", "reference_counted_from": "the Fermi level"}, "structure": {"cell": {"a": 17.264, "b": 4.87, "c": 5.556, "beta": 91.38}, "sites": [["Sn", "4e", 0, 0.2289, 0.25], ["Ta", "8f", 0.1699, 0.2434, 0.6635], ["O", "8f", 0.073, 0.08, 0.5945], ["O", "8f", 0.1442, 0.4594, 0.928], ["O", "8f", 0.2188, 0.062, 0.3515]], "relaxed_in": "r²SCAN", "starting_structure": "a calculated one from the Materials Project"}, "ground_state": {"method": "r²SCAN", "program": "our DFT code", "energy_above_hull_meV_per_atom": 0, "magnetic_order": "none"}, "notes_on_the_results": {"notes": ["The remaining notes are on the crystal's structure and ground state.", "The crystal's relaxation began in space group Cc with 18 atoms in the primitive cell, and ended within 0.03 Å of the higher symmetry of space group C2/c."]}, "run_times": {"this_property": ["Our DFT code, r²SCAN DFPT permittivity and Born charges with their ground state (18 atoms, 100 k-points, 100-point k-mesh for the density and further k-points of its own for the field's response): 14 s on 16 vCPUs (AMD EPYC).", "pydefect, image-charge correction: 1 s on 4 vCPUs (AMD EPYC).", "Its runs, timed or not, include those on its reference."]}}